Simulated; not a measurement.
{"material": "amorphous HfAl₂O₅", "defect": "Rh in place of Al", "method": "These results are calculated by density functional theory, in the hybrid HSE06 unless a key names another functional. The film is modelled by 6 periodic cells, with no surface, which were chosen from 8 for a low energy and a wide gap. First the learned potential PET-MAD-S 1.6 quenched them from the melt at about 70 K/ps, with springs to keep hot anions from pairing. r²SCAN then aged each by keeping whichever of over 100 local disturbances lowered it, and r²SCAN+rVV10 relaxed it to zero stress. Plain r²SCAN then relaxed its atoms once more. Each site is a random Al atom of a cell. The film only relaxes about the defect, and isn't melted or annealed with it, so an impurity that was there during growth may be bonded otherwise. Our plane-wave PAW DFT code relaxed each charge at fixed volume and spin, first in r²SCAN (500 eV) from distorted starts and from the neighbouring charges' structures, and then in HSE06 (450 eV) from the best of those, at the k-point (¼, ¼, ¼), with Γ too for the band edges. Spin–orbit coupling and zero-point motion are left out. Charged cells have Kumagai and Oba's correction, and vertical levels that of Gake et al., both in our own code, with the film's dielectric constants from perturbation theory in r²SCAN, at Γ in one to three of its cells.", "known_error": "In our tests, mostly on vacancies, H and main-group guests in oxides and nitrides, a site's thermodynamic level in HSE06 moved by 0.05 eV in VASP at the same structures (root mean square), by 0.2 in a cell four times as large, and by 0.2 with 60% more starts, which moved a mean of six sites by 0.1. Most hardly moved, and a few by 1 eV or more. Those starts moved HSE06's vertical levels by 0.4 eV, and formation energies in both HSE06 and r²SCAN by 0.2, apart from two sites in Si₃N₄. Where we compared them, HSE06's gaps of such cells lay from about 1.5 eV under measured ones (SiO₂ and AlN) to about 1 over (Nb₂O₅), so whether a level near an edge is in a real film's gap isn't settled.", "check_against_measurements": "In HSE06, eleven vertical levels in amorphous oxides were 0.9 eV from measured absorption, photoemission and detrapping energies (root mean square), which misses our bar of 0.6, though an absorption also has the attraction that these leave out. The error in a change was 1.2 eV, against 2.1 for predicting none. HSE06's thermodynamic levels in two silicate glasses failed against redox potentials in melts: under 80% of pairs were in order, and changes were worse than predicting none. A melt compensates each charge and these cells don't, and the errors follow the defect's charge, by about 1 eV for each unit.", "definitions": "A level is the Fermi level at which two relaxed charges are equal in energy, whatever barrier lies between them. A vertical level keeps the atoms of its first charge, and has no attraction between electron and hole. Each method's edges are its own highest filled and lowest empty levels of the same cell with nothing added. They can be tail states, and they and the film's own traps can lie on the miscoordinated atoms that a fast quench leaves. U is the level at which a charge gains an electron less that at which it loses one. It is given only at sites where every carrier is on or beside the defect, and the spin on the Rh changes in both steps with no bond between anions made or broken, so its mean needn't be the difference of the mean levels. A carrier counts as spread if under about half of it lies in a sphere of 15 atoms' volume. So small a cell can't hold a shallow, hydrogen-like state. A state with no unpaired electron is spin-restricted. Each method has its own state of each charge, which is the lowest that it found, except that one with a spread carrier has to be 0.7 eV lower to count, and one with a carrier trapped elsewhere 0.5 eV. Charges that weren't tried can be lower, as the film itself can trap further carriers. A bond is any contact within 0.45 Å of the covalent radii's sum that no third atom bridges at over 80°. Formation energies have the Fermi level at the method's own valence edge, and exchange atoms with fcc Rh and fcc Al. They leave out what the glass itself gained, where undoing the defect shows a gain. If the Rh held all the change, its formal valence would be the charge plus 3. An atom's spin or share is that in its Voronoi cell.", "charges_tried": ["+1", "0", "−1", "−2"], "site": "4 of 6", "place_angstrom": [5.08, 3.22, 9.23], "bonds_of_the_Al_that_was_there_in_r2scan": "O at 1.81, O at 1.82, O at 1.83, O at 1.89, O at 1.92 Å", "the_host_cells_atoms_by_number_of_bonds_in_r2scan": {"Al": {"4": 11, "5": 14, "6": 3}, "Hf": {"5": 1, "6": 5, "7": 7, "8": 1}, "O": {"3": 56, "4": 14}}, "structure_before_relaxing_made_from_the_r2scan_host": {"lattice_angstrom": [[10.934, -0.14, -0.253], [-0.141, 10.723, 0.307], [-0.256, 0.307, 10.741]], "positions_angstrom": {"Al1": [0.9, 2.64, 5.91], "Al2": [6.84, 1.38, 4.79], "Al3": [3.0, 7.56, 7.32], "Al4": [10.13, 5.94, 3.9], "Al5": [8.46, 6.09, 8.1], "Al6": [3.9, 10.09, 0.85], "Al7": [1.89, 6.0, 2.63], "Al8": [7.35, 5.9, 5.12], "Al9": [3.39, 3.3, 1.44], "Al10": [8.33, 7.01, 1.86], "Al11": [2.04, 9.38, 3.43], "Al12": [4.95, 5.26, 10.71], "Al13": [5.94, 6.22, 2.27], "Al14": [8.97, 0.22, 1.01], "Al15": [9.82, 8.04, 5.86], "Al16": [10.55, 1.04, 7.69], "Al17": [1.89, 9.73, 9.58], "Al18": [10.2, 8.96, 8.16], "Al19": [4.28, 7.53, 0.59], "Al20": [4.8, 0.83, 2.6], "Al21": [3.01, 4.69, 5.43], "Al22": [5.06, 3.91, 3.64], "Al23": [5.84, 6.25, 7.98], "Al24": [6.7, 0.94, -0.03], "Al25": [0.56, 5.75, 6.93], "Al26": [4.24, 2.04, 6.36], "Al27": [8.37, 3.32, 3.87], "Hf28": [4.0, 7.22, 4.4], "Hf29": [5.2, 9.39, 6.72], "Hf30": [0.33, 3.38, 2.32], "Hf31": [2.12, 2.41, 9.11], "Hf32": [7.44, 0.82, 7.65], "Hf33": [1.56, 6.05, 10.22], "Hf34": [10.25, 0.5, 3.95], "Hf35": [8.27, 3.82, 0.59], "Hf36": [10.69, 8.16, 0.79], "Hf37": [6.69, 8.68, 10.14], "Hf38": [0.94, 0.61, 0.81], "Hf39": [10.09, 3.58, 8.93], "Hf40": [7.44, 9.19, 4.22], "Hf41": [1.86, 10.45, 6.56], "O42": [3.47, 10.21, 2.67], "O43": [1.66, 6.58, 8.1], "O44": [9.22, 10.41, 8.23], "O45": [0.13, 1.85, 9.86], "O46": [1.21, 11.11, 8.51], "O47": [4.93, 4.64, 1.82], "O48": [6.63, 3.05, 3.89], "O49": [6.11, 0.31, 3.58], "O50": [8.25, 7.4, 5.01], "O51": [1.39, 4.44, 6.02], "O52": [7.1, 5.65, 6.84], "O53": [1.16, 10.37, 4.58], "O54": [1.91, 2.19, 1.54], "O55": [6.97, 10.4, 6.09], "O56": [7.01, 7.81, 2.64], "O57": [2.44, 1.8, 5.98], "O58": [3.19, 5.27, 3.77], "O59": [5.22, 0.73, 0.87], "O60": [6.11, 3.84, 10.69], "O61": [9.22, 3.45, 2.39], "O62": [10.06, 10.07, 0.39], "O63": [6.19, 1.78, 9.06], "O64": [8.75, 7.68, 0.3], "O65": [9.27, 7.61, 7.56], "O66": [0.29, 8.8, 9.83], "O67": [1.02, 6.71, 1.07], "O68": [3.43, 6.35, 10.47], "O69": [-0.01, 1.0, 6.14], "O70": [8.74, 4.92, 4.53], "O71": [2.76, 9.15, 8.17], "O72": [6.19, 1.91, 6.39], "O73": [0.29, 9.06, 6.97], "O74": [4.41, 7.23, 2.35], "O75": [7.53, 10.19, 0.2], "O76": [0.53, 2.8, 7.7], "O77": [6.3, 9.81, 8.47], "O78": [2.5, 0.6, 10.35], "O79": [4.18, 0.24, 6.24], "O80": [8.42, 4.79, 9.39], "O81": [3.49, 6.19, 6.14], "O82": [5.21, 9.02, 0.2], "O83": [3.61, 3.36, 10.44], "O84": [7.11, 7.07, 8.9], "O85": [5.04, 4.98, 8.83], "O86": [10.49, 1.15, 1.88], "O87": [10.36, 3.62, 0.23], "O88": [-0.1, 6.77, 5.61], "O89": [3.15, 8.67, 5.77], "O90": [0.32, 2.59, 4.22], "O91": [8.98, 2.14, 7.96], "O92": [8.61, 1.71, 4.59], "O93": [10.08, 5.15, 7.61], "O94": [7.62, 5.42, 1.79], "O95": [0.99, 9.52, 2.05], "O96": [8.11, 1.76, 0.65], "O97": [5.64, 8.34, 5.02], "O98": [4.2, 2.47, 2.83], "O99": [4.32, 3.54, 5.32], "O100": [2.15, 4.62, 1.44], "O101": [9.31, 9.54, 5.07], "O102": [4.77, 7.62, 7.74], "O103": [9.88, 7.18, 2.62], "O104": [5.92, 6.62, 0.36], "O105": [5.86, 5.68, 4.08], "O106": [2.15, 7.62, 3.52], "O107": [1.23, 4.25, 9.55], "O108": [3.85, 2.57, 8.04], "O109": [8.52, 10.3, 2.91], "O110": [0.46, 5.19, 3.32], "O111": [2.63, 8.92, 11.02], "Rh112": [5.08, 3.22, 9.23]}}, "gap_in_hse06_ev": 5.54, "gap_in_r2scan_ev": 4.41, "levels": [{"charges": "+1/0", "above_valence_edge_in_hse06_ev": 1.34, "below_conduction_edge_in_hse06_ev": 4.2, "above_valence_edge_in_r2scan_ev": 0.74}, {"charges": "0/−1", "above_valence_edge_in_hse06_ev": 2.54, "below_conduction_edge_in_hse06_ev": 3.0, "above_valence_edge_in_r2scan_ev": 1.91}, {"charges": "−1/−2", "above_valence_edge_in_hse06_ev": 4.54, "below_conduction_edge_in_hse06_ev": 0.99, "above_valence_edge_in_r2scan_ev": 3.72}], "vertical_levels": [{"from_charge": "+1", "to_charge": "0", "above_valence_edge_in_hse06_ev": 2.51, "below_conduction_edge_in_hse06_ev": 3.03}, {"from_charge": "0", "to_charge": "+1", "above_valence_edge_in_hse06_ev": 0.21, "below_conduction_edge_in_hse06_ev": 5.32}, {"from_charge": "0", "to_charge": "−1", "above_valence_edge_in_hse06_ev": 4.37, "below_conduction_edge_in_hse06_ev": 1.17}, {"from_charge": "−1", "to_charge": "0", "above_valence_edge_in_hse06_ev": 1.31, "below_conduction_edge_in_hse06_ev": 4.23}, {"from_charge": "−1", "to_charge": "−2", "above_valence_edge_in_hse06_ev": 5.61, "below_conduction_edge_in_hse06_ev": -0.07, "notes_on_hse06": ["Here it lies within the conduction band."]}, {"from_charge": "−2", "to_charge": "−1", "above_valence_edge_in_hse06_ev": 3.33, "below_conduction_edge_in_hse06_ev": 2.2}], "u_by_charge_in_hse06_ev": {"0": 1.2, "−1": 2.0}, "states_in_hse06": [{"charge": "+1", "unpaired_electrons": 1, "carriers": "on or beside the defect", "lowest_of_the_charges_tried_at_fermi_levels": "below 1.34 eV", "formation_energy_in_r2scan_ev": 6.41, "correction_included_in_hse06_ev": 0.29, "bonds_of_the_added_Rh": "O at 1.90, O at 1.92, O at 1.95, O at 2.02, O at 2.03 Å", "atoms_with_most_spin": [{"atom": "Rh112", "spin": 0.72}, {"atom": "O63", "spin": 0.12, "from_the_added_atom_angstrom": 1.9, "bonds": "Al at 1.75, Rh at 1.90, Hf at 2.07 Å"}], "other_minima": [{"uncorrected_energy_over_this_in_hse06_ev": 0.43, "unpaired_electrons": 3}], "unpaired_electrons_tried_in_either_method": [1, 3, 5], "starts": {"HSE06": 2, "r²SCAN": 13}, "largest_force_ev_per_angstrom": 0.016, "relaxed_positions_of_atoms_that_moved_over_0.15_angstrom": {"Al5": [8.48, 6.29, 7.86], "Al9": [3.29, 3.33, 1.55], "Al12": [4.64, 5.04, 10.61], "Al18": [10.44, 9.02, 8.1], "Al26": [4.35, 2.08, 6.54], "Hf31": [2.26, 2.68, 9.07], "Hf32": [7.59, 0.6, 7.56], "Hf33": [1.41, 6.26, 10.15], "O45": [0.33, 2.07, 9.96], "O46": [0.81, 10.71, 8.6], "O52": [7.08, 5.78, 6.76], "O54": [1.91, 2.15, 1.72], "O57": [2.46, 1.9, 6.73], "O60": [5.96, 3.73, 10.68], "O62": [10.16, 10.11, 0.28], "O63": [6.52, 1.54, 9.06], "O65": [9.34, 7.74, 7.48], "O66": [0.33, 8.47, 9.82], "O73": [0.42, 8.98, 6.81], "O75": [7.56, 10.07, 0.3], "O79": [4.19, 0.33, 6.1], "O80": [7.91, 4.12, 9.24], "O83": [3.36, 3.61, 10.53], "O87": [10.19, 3.82, 0.17], "O93": [9.96, 5.23, 7.76], "O100": [2.01, 4.58, 1.57], "O107": [1.15, 4.46, 9.4], "O108": [4.27, 2.68, 8.25], "Rh112": [6.08, 3.38, 8.79]}}, {"charge": "0", "unpaired_electrons": 0, "carriers": "on or beside the defect", "lowest_of_the_charges_tried_at_fermi_levels": "above 1.34 eV and below 2.54 eV", "formation_energy_in_r2scan_ev": 7.16, "bonds_of_the_added_Rh": "O at 1.94, O at 1.99, O at 2.00, O at 2.09, O at 2.33 Å", "other_minima": [{"uncorrected_energy_over_this_in_hse06_ev": 0.12, "unpaired_electrons": 2}, {"uncorrected_energy_over_this_in_hse06_ev": 0.18, "unpaired_electrons": 2}], "unpaired_electrons_tried_in_either_method": [0, 2, 4], "starts": {"HSE06": 3, "r²SCAN": 16}, "largest_force_ev_per_angstrom": 0.028, "relaxed_positions_of_atoms_that_moved_over_0.15_angstrom": {"Al9": [3.29, 3.34, 1.56], "Al12": [4.66, 5.0, 10.57], "Hf31": [2.29, 2.54, 9.18], "Hf32": [7.65, 0.66, 7.54], "O57": [2.5, 1.84, 6.14], "O60": [6.0, 3.74, 10.57], "O63": [6.57, 1.48, 9.0], "O75": [7.52, 10.06, 0.36], "O77": [6.46, 9.67, 8.41], "O80": [8.05, 4.35, 9.11], "O83": [3.41, 3.56, 10.57], "O87": [10.22, 3.78, 0.14], "O91": [9.13, 2.05, 7.84], "O100": [2.02, 4.62, 1.52], "O108": [4.12, 2.59, 8.18], "Rh112": [6.0, 3.35, 8.67]}}, {"charge": "−1", "unpaired_electrons": 1, "carriers": "on or beside the defect", "lowest_of_the_charges_tried_at_fermi_levels": "above 2.54 eV and below 4.54 eV", "formation_energy_in_r2scan_ev": 9.06, "correction_included_in_hse06_ev": -0.03, "bonds_of_the_added_Rh": "O at 2.01, O at 2.01, O at 2.02, O at 2.17 Å", "atoms_with_most_spin": [{"atom": "Rh112", "spin": 0.86}], "other_minima": [{"uncorrected_energy_over_this_in_hse06_ev": 0.12, "unpaired_electrons": 1}, {"uncorrected_energy_over_this_in_hse06_ev": 0.7, "unpaired_electrons": 3}], "unpaired_electrons_tried_in_either_method": [1, 3], "starts": {"HSE06": 4, "r²SCAN": 18}, "largest_force_ev_per_angstrom": 0.016, "relaxed_positions_of_atoms_that_moved_over_0.15_angstrom": {"Al9": [3.31, 3.35, 1.6], "Al12": [4.72, 5.06, 10.63], "Hf31": [2.28, 2.64, 9.29], "Hf32": [7.61, 0.75, 7.56], "Hf33": [1.46, 6.35, 10.07], "O46": [1.08, 10.91, 8.52], "O63": [6.44, 1.46, 9.0], "O66": [0.33, 8.6, 9.81], "O68": [3.29, 6.36, 10.54], "O75": [7.51, 10.08, 0.36], "O76": [0.7, 2.82, 7.75], "O77": [6.46, 9.72, 8.42], "O83": [3.47, 3.61, 10.63], "O85": [4.89, 5.14, 8.8], "O100": [2.03, 4.54, 1.71], "O107": [1.18, 4.48, 9.58], "Rh112": [5.72, 3.32, 8.73]}}, {"charge": "−2", "unpaired_electrons": 0, "carriers": "on or beside the defect", "lowest_of_the_charges_tried_at_fermi_levels": "above 4.54 eV", "formation_energy_in_r2scan_ev": 12.79, "correction_included_in_hse06_ev": 0.25, "bonds_of_the_added_Rh": "O at 2.04, O at 2.05, O at 2.08, O at 2.13 Å", "other_minima": [{"uncorrected_energy_over_this_in_hse06_ev": 0.07, "unpaired_electrons": 2}, {"uncorrected_energy_over_this_in_hse06_ev": 0.31, "unpaired_electrons": 0}], "unpaired_electrons_tried_in_either_method": [0, 2, 4], "starts": {"HSE06": 3, "r²SCAN": 14}, "largest_force_ev_per_angstrom": 0.013, "relaxed_positions_of_atoms_that_moved_over_0.15_angstrom": {"Al4": [9.95, 6.01, 3.92], "Al7": [1.74, 6.01, 2.74], "Al9": [3.28, 3.34, 1.68], "Al12": [4.7, 5.08, 10.67], "Al18": [10.35, 9.05, 8.11], "Hf31": [2.34, 2.71, 9.29], "Hf32": [7.57, 0.81, 7.55], "Hf33": [1.44, 6.41, 10.05], "O43": [1.66, 6.65, 7.96], "O45": [0.3, 1.95, 9.83], "O46": [0.97, 10.79, 8.52], "O57": [2.48, 1.71, 5.8], "O58": [3.1, 5.39, 3.87], "O60": [6.22, 4.1, 10.64], "O63": [6.34, 1.43, 8.94], "O66": [0.32, 8.56, 9.81], "O68": [3.24, 6.38, 10.63], "O75": [7.47, 10.11, 0.34], "O76": [0.72, 2.8, 7.72], "O77": [6.48, 9.73, 8.4], "O80": [8.64, 4.95, 9.46], "O83": [3.41, 3.65, 10.72], "O85": [4.72, 5.19, 8.86], "O87": [10.36, 3.44, 0.25], "O100": [1.99, 4.52, 1.8], "O107": [1.18, 4.53, 9.57], "O108": [3.69, 2.58, 7.9], "O110": [0.25, 5.24, 3.38], "Rh112": [5.45, 3.29, 8.88]}}]}